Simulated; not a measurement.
{"formula": "TiF4", "space_group": "P-1", "property": "electric field gradients and quadrupole couplings", "method": {"name": "r²SCAN+rVV10", "program": "dft", "known_error": "In our tests on 74 crystals, 83 quadrupole couplings of various elements lay typically 10% from the measured ones, and within 25% four times in five, though small ones can be far off."}, "notes": ["The gradients are for atoms at rest. Vzz is the tensor's principal value of largest size. A coupling is the size of eQVzz/h, for the isotope's tabulated quadrupole moment Q (Stone, IAEA, INDC(NDS)-0833, 2021). A site's number counts its element's sites in the structure's order.", "The remaining notes are on the crystal's structure and ground state.", "The gap of a halide in r²SCAN+rVV10 is typically 25 to 35% too narrow, by our tests."], "caution": "Some of these results are doubtful; see the notes after them.", "structure": {"cell": {"a": 4.853, "b": 5.368, "c": 5.739, "alpha": 105.66, "beta": 90.09, "gamma": 115.89}, "sites": [["Ti", "2i", 0.2471, 0.493, 0.3168], ["F", "2i", 0.171, 0.7188, 0.6539], ["F", "2i", 0.218, 0.7438, 0.192], ["F", "2i", 0.2835, 0.2518, 0.0626], ["F", "2i", 0.3303, 0.2854, 0.5469]], "relaxed_in": "r²SCAN+rVV10", "starting_structure": "a calculated one from the Alexandria database"}, "values": {"sites": {"Ti": {"Vzz_1e21_V_per_m2": -1.92, "asymmetry": 0.59, "Vzz_axis": "at 36° to its shortest bond (to F)", "isotope": "49Ti", "quadrupole_coupling_size_MHz": 11.5, "highest_NQR_line_MHz": 2.36}, "F1": {"Vzz_1e21_V_per_m2": 5.48, "asymmetry": 0.79}, "F2": {"Vzz_1e21_V_per_m2": 3.79, "asymmetry": 0.46}, "F3": {"Vzz_1e21_V_per_m2": 3.75, "asymmetry": 0.4}, "F4": {"Vzz_1e21_V_per_m2": 5.52, "asymmetry": 0.82}}}, "ground_state": {"method": "r²SCAN+rVV10", "program": "dft", "energy_above_hull_meV_per_atom": 31, "magnetic_order": "none"}, "notes_on_the_results": {"notes": ["Where the asymmetry is near 1, Vzz's sign and axis say little.", "The remaining notes are on the crystal's structure and ground state.", "The crystal lies 31 meV per atom above another structure of this formula, one from our own calculations in space group P-42_1m.", "Another structure of this formula, one from the Materials Project in space group Pnma, lies 22 meV per atom below the crystal."]}, "run_times": {"this_property": ["r²SCAN+rVV10 single point with electric field gradients (10 atoms, 336 k-points): 9 s on 16 vCPUs (AMD EPYC)."]}}